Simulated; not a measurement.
{"formula": "SnTe", "space_group": "Fm-3m", "property": "pair of antisites", "of": {"defect": "Sn and Te on each other's sites", "charge": 0}, "method": {"name": "r²SCAN+rVV10 supercell, relaxed in a fixed cell", "program": "dft", "known_error": "It wasn't checked against measurement; in seven tests a larger cell changed it by up to 0.34 eV, and may change it by more where the two atoms aren't neighbours or leave their sites."}, "notes": ["Two nearby atoms of unlike elements, from among Sn and Te, were exchanged in a supercell of 64 atoms that repeats every 12.7 Å, and all atoms were relaxed in the fixed cell.", "The values leave out spin–orbit coupling.", "The remaining notes are on the crystal's structure and ground state.", "The ground state's two gaps alone don't show whether spin–orbit coupling has inverted the bands."], "caution": "The crystal's structure or ground state is in some doubt; see the notes after the results.", "structure": {"cell": {"a": 6.33}, "sites": [["Sn", "4a", 0, 0, 0], ["Te", "4b", 0.5, 0.5, 0.5]], "relaxed_in": "r²SCAN+rVV10", "starting_structure": "a measured one from the Crystallography Open Database"}, "values": {"energy_to_exchange_two_nearby_atoms_eV": 1.56}, "ground_state": {"method": "r²SCAN+rVV10", "program": "dft", "energy_above_hull_meV_per_atom": 0, "magnetic_order": "none"}, "notes_on_the_results": {"notes": ["The pair is Sn–Te (3.16 Å), whose exchange takes 1.56 eV.", "The mean distance to the atoms that were nearest to each site goes from 3.16 to 3.26 Å with Te on Sn's site and from 3.16 to 3.09 Å with Sn on Te's site.", "The swap is set against the supercell relaxed without it, which lies 0.03 eV under the undistorted crystal. A learned potential (PET-OMat) gave DFT its first guess, and found no other low minimum by pushing the atoms around this pair, leaving aside any in which it goes back.", "The remaining notes are on the crystal's structure and ground state.", "The ground state's bands, in r²SCAN+rVV10, touch or overlap only slightly, and that functional can close a real gap."]}, "run_times": {"this_property": ["The learned potential PET-OMat, relaxations of a supercell with an antisite pair (64 atoms, 1 defect position): 39 s on 16 vCPUs (AMD EPYC).", "r²SCAN+rVV10 relaxation in a fixed cell, 2 runs (64 atoms, 2×2×2 k-mesh): 7.3 min (4 steps) and 17 min (8 steps) on 16 vCPUs.", "r²SCAN+rVV10 single point, 4 runs (64 atoms): from 94 s (3×3×3 k-mesh) to 5.1 min (2×2×2 k-mesh, spin-polarised) on 16 vCPUs, summing to 12 min.", "r²SCAN+rVV10 single point, 2 runs (2 atoms): 3 s (864 k-points) and 4 s (256 k-points) on 4 vCPUs (Intel Xeon).", "Together these used 9.8 vCPU-hours.", "Its runs, timed or not, include those on the perfect crystal."]}}